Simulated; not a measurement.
{"formula": "MgAu4Ga", "space_group": "Cmmm", "property": "optical response and colour of a metal", "method": {"name": "r²SCAN", "program": "dft", "known_error": "In our tests on 21 metals, its reflectance near 633 nm missed the measured one by 4 percentage points in the median, but by 19 to 28 in copper, TiN and AuAl₂, and in an earlier test by 38 in VN."}, "notes": ["The spectrum is that of independent particles, without local fields or spin–orbit coupling. The free electrons' damping isn't calculated, but taken as 0.1 eV. The transitions between bands are smeared by 0.1 eV, and their lifetimes, which would smooth peaks and dips, are left out.", "A reflectance is a flat surface's at normal incidence, and the colour is that of its mirror reflection in daylight. They and ε are means over polarisations. The film is free-standing and has that mean ε, and the sunlight is AM1.5G. The sphere is far smaller than the wavelength, and a value for a range is a mean over photon energy.", "r²SCAN puts the filled d bands of Au too high, so any transitions from them begin too low, in a true metal by some tenths of an eV.", "The lowest plasmon is taken as the first energy at which ε₁ rises through zero with an ε₂ under 2, or under 5 if that zero is sharp."], "structure": {"cell": {"a": 4.784, "b": 8.945, "c": 4.809}, "sites": [["Mg", "2a", 0, 0, 0], ["Au", "4i", 0, 0.3412, 0], ["Au", "4j", 0, 0.1586, 0.5], ["Ga", "2c", 0.5, 0, 0.5]], "relaxed_in": "r²SCAN", "starting_structure": "a calculated one from the Alexandria database"}, "values": {"unscreened_plasma_energy_of_free_electrons_eV": 7.74, "least_unscreened_plasma_energy_over_polarisations_eV": 7.19, "polarisation_of_plasmon_and_onset": "along c", "lowest_plasmon_eV": null, "interband_onset_eV": null, "reflectance_percent": {"450 nm": 68, "550 nm": 65, "633 nm": 73, "650 nm": 74}, "permittivity_at_633_nm": {"ε1": -14, "ε2": 13}, "interband_ε2": {"0.5 eV": 39, "0.75 eV": 41, "1 eV": 34, "1.25 eV": 25, "1.5 eV": 17, "2 eV": 12, "3 eV": 7.1, "5 eV": 4.6}, "plasmonic_quality_−ε1/ε2_at_633_nm": 1.1, "colour_CIELAB": {"L*": 85, "a*": 4, "b*": 0, "C*": 4}, "sunlight_absorbed_by_an_opaque_piece_percent": 24, "daylight_through_a_10_nm_film_percent": 29, "width_of_hyperbolic_range_eV": 0.0, "absorption_of_a_small_sphere_in_water_um2_per_um3": {"400 to 700 nm": 19, "700 to 1350 nm": 2.8}, "mean_interband_ε2_from_800_to_2500_nm": 31}, "ground_state": {"method": "r²SCAN", "program": "dft", "energy_above_hull_meV_per_atom": 58, "magnetic_order": "none"}, "notes_on_the_results": {"notes": ["The free electrons' plasma energy is 7.74 eV (7.8 along a, 7.2 along b and 8.2 along c). The plasmon is given for light polarised along c, where the crystal conducts best. That polarisation's ε₁ first rises through zero at 5.82 eV, but with an ε₂ of 3.9 that is too damped to count as a plasmon. With such a loss a zero counts only if its width is under a fifth of its energy, and this one's width is 5.62 eV. That polarisation has no plasmon up to 22 eV.", "For light polarised along c, the ε₂ of the transitions between bands is already over 1 at 0.3 eV, the lowest energy that is looked at, so no onset is given.", "At 633 nm, depending on the polarisation, it reflects 74% along a, 67% along b and 77% along c, a contrast of 10 points.", "The absorption of a small sphere of it in water has no strong, clear peak between 0.5 and 5 eV, but rises to 97 μm² per μm³ by 5 eV. The sphere's plasmon needs ε₁ near −3.5 and a small ε₂.", "From 7.17 eV to 7.59 eV, ε₁ is negative for one polarisation and positive for another, and that is the widest of several such stretches. But to count as hyperbolic it has to be larger in size than ε₂ in both, and no such range is 0.05 eV wide. Within that stretch it comes nearest at 7.40 eV, where ε is −0.28 + 3.9i along a, −0.51 + 4.6i along b and 0.10 + 3.7i along c."]}, "run_times": {"this_property": ["r²SCAN single point with independent-particle optics (6 atoms, 640 k-points, 320-point k-mesh for the optics, 82 bands, k·p interpolation between the k-points): 56 s on 4 vCPUs (AMD EPYC)."]}}